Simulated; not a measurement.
{"formula": "GeO2", "space_group": "P4_2/mnm", "property": "point defect", "of": {"defect": "F on O's site"}, "method": {"name": "HSE06 supercell at one k-point, with the atoms relaxed from where r²SCAN left them after a search in PBEsol, and corrected for its size, with r²SCAN's changes of energy in a larger supercell of 234 atoms", "program": "VASP 6.6.1, with our DFT code for the band gap and the permittivities, and pydefect 0.10.1 for the correction", "known_error": "Twenty donors' levels were 0.13 eV from measured ones on average, but the eight deeper than 0.1 eV were 0.3 off and the worst 1.2; those tests had no larger supercell and no relaxation in the hybrid."}, "notes": ["Charges from +1 to −1 were calculated, in a supercell of 96 atoms whose images lie 10.5 Å apart. There, at one mean-value k-point, away from Γ, VASP relaxed eight defect structures with PBEsol, and then, with r²SCAN, the best at each charge that the defect held. A relaxation stops, often at its first step in the second functional, once it is predicted to gain under 4 meV more in the first or 8 meV in the second, and that gain is counted. One that runs out of steps may have up to 50 meV left. The size correction (after Kumagai and Oba) uses a static permittivity of 10.4 to 14.1 by axis.", "A DX centre isn't ruled out, since the search has missed that deep state of charge −1 in other such donors. Only the nearest neighbours are listed, so longer bonds may be left out.", "The remaining notes are on the crystal's structure and ground state.", "The gap in r²SCAN is typically 20 to 30% too narrow, by our tests."], "caution": "Some of these results are doubtful; see the notes after them.", "values": {"host_band_gap_eV": 3.76, "stable_charges": [1, 0], "further_charges_may_be_stable": true, "transition_levels": [{"charges": "+1/0", "above_valence_band_eV": 3.74, "below_conduction_band_eV": 0.02, "kind": "shallow donor"}]}, "structure": {"cell": {"a": 4.411, "c": 2.87}, "sites": [["Ge", "2a", 0, 0, 0], ["O", "4f", 0.306, 0.306, 0]], "relaxed_in": "r²SCAN", "starting_structure": "a measured one from the Crystallography Open Database"}, "ground_state": {"method": "r²SCAN", "program": "our DFT code", "energy_above_hull_meV_per_atom": 0, "magnetic_order": "none"}, "notes_on_the_results": {"notes": ["VASP then relaxed the perfect cell and two of the defect's structures in HSE06, on the same lattice. The perfect cell's atoms hardly moved. The valence-band top is the perfect cell's highest level, moved by r²SCAN's step from its k-point to the true top. The gap of 3.76 eV is HSE06's by our DFT code on r²SCAN's structure, plus the 0.02 eV by which relaxing widened it at the cell's k-point.", "With r²SCAN, VASP also relaxed the states that are stable or nearly so in a larger supercell, of 234 atoms whose images lie 13.5 Å apart, and corrected them likewise. That changed their energies by −0.03 eV at +1. HSE06 wasn't run in that cell, and its energies at those charges are given the same changes.", "As the Fermi level rises through the gap, the defect's charge goes from +1 to 0. (+1/0) is shallow: no deeper state of its electron was found, and a hydrogen-like model with a calculated band mass of 0.27 free-electron masses binds it by roughly 0.022 eV. No negative state was found to be stable in the gap.", "Counting from the valence-band top, the study from r²SCAN's energies, in HSE06's gap of 3.74 eV on r²SCAN's structure, has (+1/0) shallow, about 0.022 eV from the conduction-band bottom by a hydrogen-like model.", "At a charge of +1, it has 3 Ge at 2.01 to 2.06 Å and 1 O at 2.40 Å, where O had 3 Ge at 1.88 to 1.91 Å and 1 O at 2.41 Å.", "In HSE06 some of the charge is in a band at a charge of 0, so that state is left out.", "The defect's own relaxation in HSE06 gained 0.01 eV at +1.", "These further numbers aren't settled. A state at a charge of 0 isn't counted, since some of the charge is in a band. If it is counted, then by HSE06's own states, at +1 and 0, (+1/0) lies 0.71 eV inside the conduction band. The energy of so spread an electron depends on the cell. At its one k-point, the perfect crystal's lowest empty level lies 1.05 eV above the conduction-band bottom, and the electron gains up to 0.15 eV by exchange with itself.", "A shallow level's depth isn't the hybrid's own, since the model takes its mass and permittivity from the study in r²SCAN. HSE06 often makes so wide a gap too narrow, by a few tenths of an eV or, in the widest, by over 2 eV, so levels may lie further from one edge or both than is given, and one just inside the true gap may be missed."]}, "run_times": {"this_property": ["Our DFT code, r²SCAN single point (6 atoms, 160 k-points): 4 s on 4 vCPUs (AMD EPYC).", "Our DFT code, HSE06 single point (6 atoms, 200 k-points): 10 s on 16 vCPUs (AMD EPYC).", "Our DFT code, r²SCAN single point with band energies (6 atoms, 490 k-points, bands at 4 k-points): 6 s on 4 vCPUs (AMD EPYC).", "Our DFT code, r²SCAN DFPT Γ-point phonons, permittivity and Born charges with their ground state (6 atoms, 250 k-points, 250-point k-mesh for the density and further k-points of its own for the field's response): 24 s on 4 vCPUs (AMD EPYC).", "pydefect, finite-size charge corrections, 11 runs: 2 to 4 s each on 4 vCPUs (AMD EPYC), summing to 26 s.", "Its runs, timed or not, include those on the perfect crystal, and the semilocal search for the defect's structures."]}}